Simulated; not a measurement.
{"formula": "K6CdO4", "space_group": "P6_3mc", "property": "relaxed structure and formation energy", "method": {"name": "r²SCAN", "program": "dft", "known_error": "On oxides and halides in our tests, it missed measured formation enthalpies by 0.07 eV per atom and volumes by 1% on average. Its competing phases and elements may have used one too. Put on one zero, their energies agreed within 0.13 meV per atom in nine of ten, but about one magnetic run in fifty ended in another state."}, "notes": ["A learned potential took the relaxation's first steps, and DFT finished it. No distortion of lower symmetry was looked for, except any that an order of spins or orbitals brings, so the crystal may be unstable against one.", "The hull is built from a list of measured and predicted phases of these elements, in the same method. Most of those were relaxed by a learned potential and then loosely by DFT, which in a few left the potential's cell as it was.", "A label such as K1 counts that element's sites, in the structure's order.", "The formation energy is relative to bcc K, hcp Cd and O₂ molecules.", "Our list of phases has no other structure of this formula, so none was compared.", "The gap of an oxide of Zn, Cd, In or tetravalent Sn in r²SCAN is often half the real one."], "structure": {"cell": {"a": 8.659, "c": 6.617}, "sites": [["K", "6c", 0.1439, 0.8561, 0], ["K", "6c", 0.4634, 0.5366, 0.3311], ["Cd", "2b", "1/3", "2/3", 0.7214], ["O", "2b", "1/3", "2/3", 0.0544], ["O", "6c", 0.192, 0.808, 0.61]], "relaxed_in": "r²SCAN", "before_relaxation": {"source": "a calculated one from the Materials Project", "space_group": "P6_3mc", "cell": {"a": 8.667, "c": 6.631}, "sites": [["K", "6c", 0.1438, 0.8562, 0], ["K", "6c", 0.4636, 0.5364, 0.3318], ["Cd", "2b", "1/3", "2/3", 0.7215], ["O", "2b", "1/3", "2/3", 0.0552], ["O", "6c", 0.1916, 0.8084, 0.6101]]}}, "values": {"formation_energy_eV_per_atom": -1.262, "energy_above_hull_meV_per_atom": 0, "cohesive_energy_eV_per_atom": 2.86, "band_gap_eV": 2.16, "gap_is_direct": false, "least_direct_gap_eV": 2.18, "density_g_per_cm3": 3.18, "volume_Å3_per_atom": 19.53, "magnetic_order": "none", "dimensions_of_bonding": 3, "is_polar": true, "nearest_neighbours_Å": {"Cd–O": 2.2, "K–O": 2.68}, "neighbours": {"K1": "4 O (1 at 2.68, 2 at 2.70 and 1 at 2.86 Å) [KO₄, with angles of 82, 103, 109 and 135°]", "K2": "5 O (1 at 2.68, 2 at 2.75 and 2 at 3.08 Å) [1 more O at 3.39 Å]", "Cd": "4 O (1 at 2.20 and 3 at 2.24 Å) [CdO₄ tetrahedron]", "O1": "1 Cd at 2.20 Å and 6 K (3 at 2.68 and 3 at 2.86 Å)", "O2": "1 Cd at 2.24 Å and 7 K at 2.68 to 3.08 Å"}, "shortest_distances_of_other_pairs_Å": {"K–Cd": 3.13, "K–K": 3.15}, "lowest_mixture_of_other_formulas": [{"formula": "K14Cd2O9", "space_group": "P-3", "share_of_atoms": 0.909, "formation_energy_eV_per_atom": -1.228, "structure_is_by_analogy": true}, {"formula": "K2CdO2", "space_group": "Pbcn", "share_of_atoms": 0.091, "formation_energy_eV_per_atom": -1.298, "structure_is_from": "the Materials Project"}], "energy_above_that_mixture_meV_per_atom": -28}, "notes_on_the_results": {"notes": ["The relaxed crystal is itself among the listed phases, one from the Materials Project, and the Materials Project or the COD lists a sample in its space group.", "No moments survive from a start with parallel spins.", "The band gap is indirect, from a point near k = (0.13, 0.07, 0) to Γ. At their nearest, the two edges' k-points lie 0.15 Å⁻¹ apart. The least direct gap lies at Γ. Here k is in the reciprocal axes of the conventional cell."]}, "run_times": {"relaxation_and_ground_state": ["r²SCAN single point, 2 runs (22 atoms): 31 s (36 k-points, spin-polarised) and 32 s (150 k-points) on 4 vCPUs (AMD EPYC).", "r²SCAN relaxation (22 atoms, 36 k-points, 4 steps): 14 s on 16 vCPUs (AMD EPYC).", "r²SCAN single point with band energies, 2 runs (22 atoms, 36 k-points): 20 s (bands at 44 k-points) and 22 s (bands at 40 k-points) on 16 vCPUs (AMD EPYC).", "Together these used 19 vCPU-minutes."]}}